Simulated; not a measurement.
{"title": "On NiCl₂(10-14), Zn(CH₃)₂ hands one CH₃ to one Ni atom, and leaves with one of the surface's halogen atoms", "sort": "barrier of a ligand exchange", "process": "A model of a step in thermal atomic layer etching. Materials and reagents are varied systematically, so this pair needn't be a known or workable etch.", "equation": "Cl* + Zn(CH₃)₂ → CH₃* + ZnCl(CH₃)", "notation": "A star marks what is bound to the surface. Each gas is the one written molecule, though some would condense or form dimers, as those of Al and Ga do strongly.", "surface": "NiCl₂(10-14). The reacting atom is one of the top Ni atoms, chosen for its low coordination. It starts with 5 Cl as neighbours, of which no Cl is terminal. Only paths that hand the ligand to that atom were searched.", "series": [{"series": "On chlorides, heavier halides and chlorinated surfaces, Zn(CH₃)₂ hands one CH₃ to a metal atom, and leaves with one of the surface's halogen atoms", "what_changes": "the surface", "here": "NiCl₂(10-14)"}, {"series": "On the (10-14) face of a dichloride of the CdCl₂ type, Zn(CH₃)₂ hands one CH₃ to a metal atom, and leaves with one of the surface's halogen atoms", "what_changes": "the compound", "here": "NiCl₂"}, {"series": "On NiCl₂(10-14), a reagent hands one CH₃ to one Ni atom, and leaves with one of the surface's halogen atoms", "what_changes": "the reagent", "here": "Zn(CH₃)₂"}], "method": {"slab": "The slab was cut from the crystal, at r²SCAN+rVV10's lattice, as a stoichiometric and nonpolar one whose ending the learned potential PET-MAD chose. Both its sides were relaxed in r²SCAN+rVV10 before its lowest atoms were held. Its ions start in high spin, all parallel. The searches for lower electronic states keep that order, and no Hubbard U is used. For this record DFT relaxed all but the 18 held atoms of the slab's 72 (Ni₂₄Cl₄₈), in a periodic cell of 12.48 by 12.48 Å at 112° (1.44 nm²) that is 25 Å high.", "dft": "Plane-wave PAW DFT, with a cutoff of 510 eV (around which the plane waves fade out), the Γ point alone, Gaussian smearing of 0.02 eV and a dipole correction. Each gas is one molecule in a box, at the same cutoff. Structures were converged on r²SCAN+rVV10's own forces, to 0.03 eV/Å unless a doubt says otherwise, by our optimiser, in which a learned potential only chooses the next point. Each energy is then a single point with a search for lower electronic states, magnetic ones included. The values in HSE06-D3(BJ), rev-vdW-DF2 and RPBE are such single points on r²SCAN+rVV10's structures, and not those methods' own minima or saddles. RPBE has no dispersion term, so can put a state that dispersion binds, as it does a large adsorbed molecule, far too high.", "search": "Paths were searched with the potential PET-MAD (PET-MAD-S 1.6, learned from r²SCAN without spin), with D3(BJ) added. From 32 choices of reacting atoms it relaxed 246 poses with the bonds half made, tried to climb from 36 of them to saddles, and drove the bonds from 20 other starts, and found 41 paths, repeats included. The choices were of these sorts: Zn goes to a bridging Cl of the same Ni atom; Zn goes to a bridging Cl that isn't bonded to that Ni atom. 2 of the lowest paths were then tried in DFT. The record gives one that runs downhill from the gas if there is one, and otherwise the lowest, preferring those without side reactions. A lower path, or another reaction altogether, may exist. Any barrier between the gas and the path's start wasn't searched for in DFT. Where a path's products lie above its saddle, it was ranked mostly by their energy in the potential. That potential was shown Mg in place of Ni, and Zn for the reacting atom. The potential also searched for deeper bound states, from about 30 starts in which the ligand had already passed. In r²SCAN+rVV10, none had a rise to the products over 0.1 eV above the path's largest.", "zero_point_terms": "They are harmonic, from the vibrations of 19 atoms at and around the reacting bonds, with all the others held.", "warnings": "The optimiser's points go through the program's interface for dynamics, which can warn of a trajectory's energy whenever the search jumps to an unrelated structure. A real change of electronic state at a given structure shows against its single point, and is then listed as a doubt."}, "known_errors": ["This sort missed our check against the temperatures at which chlorosilanes begin to exchange Cl for F on fluoride powders, which tests only an order. Over 14 cases, the path's highest point over the free reagent in r²SCAN+rVV10 put 16 of 22 like pairs (73%) in the measured order, where the mark was 75% and chance gives 50%. No other reagent or sort of surface was tested. Si(CH₃)₄, which doesn't react, lay above SiCl₄ on 5 of the 5 fluorides that have both values, where the mark was 5 of 6. No single step's measured barrier was found.", "A search with twice the effort and another seed led DFT to a highest saddle or a product over 0.1 eV lower in 8 of 28 repeated cases (by up to 1.19 eV), and to another sort of outcome in 3. On bare oxides alone, it found a lower one in 4 of 7. A finer k-mesh changed 14 cases' energies by 0.003 eV on average (0.4% of their mean size), and by at most 0.01.", "Molecules and crystals passed our check of the changes between like cases, against measured or tabulated enthalpies, which include the vibrations that these energies lack. r²SCAN+rVV10's mean errors, with their shares of the enthalpies' mean size, were 0.17 eV (5%) for 19 sublimations of halides, 0.10 eV (9%) for 13 gaseous dimers and adducts, 0.31 eV (33%) for 9 gas reactions that each exchange two to four F for Cl (half of it from InF₃ alone) and 0.33 eV (35%) for 4 reactions that form gaseous acetylacetonates. In the first two groups its values mostly lie above the enthalpies. On r²SCAN+rVV10's structures the four shares were 4, 8, 50 and 52% in HSE06-D3(BJ); 11, 10, 39 and 46% in rev-vdW-DF2; 43, 42, 41 and 53% in RPBE; 4, 5, 35 and 24% in ωB97M-V.", "Energies are electronic ones, extrapolated to no smearing, with no zero-point, thermal or entropy terms and no spin–orbit coupling. They hold for this slab and coverage, and the slab's size wasn't varied for this case."], "doubts": ["Some of these results are doubtful; see the notes after them."], "reacting_bonds": {"site_and_mechanism": "Zn goes to a bridging Cl of the same Ni atom", "bonds_to_form": ["C78–Ni23", "Zn73–Cl66"], "bonds_to_break": ["Zn73–C78"], "bonds_free_to_break_or_stay": ["Cl66–Ni22", "Cl66–Ni23"]}, "outcome": "No saddle was found. The atoms were dragged into the product's bonding, and fell out of it when they were let go. So as far as it was followed, the step needs only the rise to the products apart. The rest of the way to the gas wasn't calculated.", "values": [{"quantity": "rise with no saddle", "definition": "The energy of the products apart less that of the path's start. r²SCAN+rVV10 found no saddle on the way. The other methods didn't test for one.", "eV": {"r²SCAN+rVV10": 1.98, "HSE06-D3(BJ)": 2.04, "rev-vdW-DF2": 0.86, "RPBE": 0.02}, "agreement": "The slab's 3 methods with dispersion span 1.18 eV, or 60% of r²SCAN+rVV10's value.", "zero_point_term_to_add_eV": {"r²SCAN+rVV10": -0.04}}, {"quantity": "largest rise", "definition": "Each method's own largest rise from one state to a later one, between the reactants and the products, among the states that it calculated. In r²SCAN+rVV10 it's from the path's start to the products apart.", "eV": {"r²SCAN+rVV10": 1.98, "HSE06-D3(BJ)": 2.04, "rev-vdW-DF2": 0.86, "RPBE": 0.29}, "agreement": "The slab's 3 methods with dispersion span 1.18 eV, or 60% of r²SCAN+rVV10's value.", "zero_point_term_to_add_eV": {"r²SCAN+rVV10": -0.04}}, {"quantity": "adsorption energy", "definition": "The energy of the path's start less that of the reactants apart. It's negative where the gas binds, before it reacts. Only places near the reacting sites were searched.", "eV": {"r²SCAN+rVV10": -0.71, "HSE06-D3(BJ)": -0.63, "rev-vdW-DF2": -0.53, "RPBE": 0.28}, "agreement": "The slab's 3 methods with dispersion agree on the sign, and span 0.18 eV, or 25% of r²SCAN+rVV10's value. RPBE, without dispersion, has the opposite sign to r²SCAN+rVV10.", "zero_point_term_to_add_eV": {"r²SCAN+rVV10": 0.03}}, {"quantity": "reaction energy", "definition": "The energy of the products apart less that of the reactants apart. It's negative where the step releases energy. The surface after was relaxed from this path's end, and may not be in its lowest form.", "eV": {"r²SCAN+rVV10": 1.26, "HSE06-D3(BJ)": 1.41, "rev-vdW-DF2": 0.33, "RPBE": 0.29}, "agreement": "The slab's 3 methods with dispersion agree on the sign, and span 1.08 eV, or 86% of r²SCAN+rVV10's value. RPBE, without dispersion, has the same sign as r²SCAN+rVV10.", "zero_point_term_to_add_eV": {"r²SCAN+rVV10": 0.0}}, {"quantity": "reaction energy once the surface has settled", "definition": "The same equation's energy, with the surface after in the lowest form that a separate search found for the ligand on that atom. It was relaxed by DFT, at a cutoff of 570 eV throughout, and no path to it was calculated. This record's doubts don't cover that form. In r²SCAN+rVV10 another spin of the surface lies within 0.3 eV, which the other methods didn't calculate and may prefer. r²SCAN+rVV10 chose that product, and in rev-vdW-DF2 and RPBE the path's own is lower.", "eV": {"r²SCAN+rVV10": 0.8, "rev-vdW-DF2": 0.52, "RPBE": 0.73}, "agreement": "The slab's 2 methods with dispersion agree on the sign, and span 0.28 eV, or 35% of r²SCAN+rVV10's value. RPBE, without dispersion, has the same sign as r²SCAN+rVV10."}], "states": {"about": "All of these are r²SCAN+rVV10's, unless a key names another method. An atom's number is its place in the cell, and a bonded neighbour is any atom within about 1.3 times the sum of the covalent radii, which at a saddle can be a mere contact. Energies count from the surface before the step, with any arriving gas far away. Stiff vibrations are the harmonic ones above 1300 cm⁻¹, of the atoms around the reacting bonds alone. Atoms' moments are Hirshfeld's. A slab's gap and edges are those of the whole thin slab at its k-points, surface states and underside included, so they aren't the material's own. Where a molecule has no bound empty level, its LUMO is a state of its box. The dipole is the whole cell's, and is positive where its positive end is on top.", "in_order": [{"state": "the surface before the step", "is": "a minimum", "lengths_Å": {"Cl66–Ni22": 2.3, "Cl66–Ni23": 2.3}, "bonded_neighbours_Å": {"Ni22": "Cl66 2.30, Cl65 2.30, Cl46 2.32, Cl55 2.41, Cl57 2.41", "Ni23": "Cl66 2.30, Cl61 2.30, Cl48 2.32, Cl57 2.41, Cl58 2.41", "Cl66": "Ni23 2.30, Ni22 2.30"}, "bader_charges_e": {"Ni22": 1.11, "Ni23": 1.11, "Cl66": -0.57}, "moments_muB": {"cell": 48.0, "Ni23": 1.62}, "gap_eV": {"r²SCAN+rVV10": 1.77, "HSE06-D3(BJ)": 3.66}, "band_edges_from_the_vacuum_eV": {"r²SCAN+rVV10": {"highest_filled": -6.74, "lowest_empty": -4.97}, "HSE06-D3(BJ)": {"highest_filled": -7.54, "lowest_empty": -3.88}}, "dipole_e_Å": 0.0}, {"state": "the arriving gas", "is": "a molecule of ZnC₂H₆", "lengths_Å": {"Zn73–C78": 1.91}, "bonded_neighbours_Å": {"Zn73": "C74 1.91, C78 1.91", "C78": "H80 1.09, H79 1.09, H81 1.09, Zn73 1.91"}, "bader_charges_e": {"Zn73": 0.8, "C78": -0.37}, "homo_lumo_gap_eV": {"r²SCAN+rVV10": 5.91, "HSE06-D3(BJ)": 6.18}}, {"state": "the path's start", "is": "a minimum", "energy_eV": -0.71, "lengths_Å": {"C78–Ni23": 2.3, "Zn73–Cl66": 2.68, "Zn73–C78": 2.02, "Cl66–Ni22": 2.32, "Cl66–Ni23": 2.4}, "bonded_neighbours_Å": {"Ni22": "Cl65 2.30, Cl46 2.31, Cl66 2.32, Cl57 2.39, Cl55 2.40", "Ni23": "C78 2.30, Cl61 2.40, Cl66 2.40, Cl57 2.44, Cl58 2.44, Cl48 2.47", "Cl66": "Ni22 2.32, Ni23 2.40, Zn73 2.68", "Zn73": "C74 1.92, C78 2.02, Cl66 2.68, Cl61 2.68", "C78": "H81 1.09, H79 1.10, H80 1.10, Zn73 2.02, Ni23 2.30"}, "bader_charges_e": {"Ni22": 1.11, "Ni23": 1.06, "Cl66": -0.59, "Zn73": 0.9, "C78": -0.46, "sum over the atoms from the gas": 0.14}, "moments_muB": {"cell": 48.0, "Ni23": 1.56}, "gap_eV": {"r²SCAN+rVV10": 1.65, "HSE06-D3(BJ)": 3.32}, "dipole_e_Å": 0.2, "other_bonds_since_the_reactants": "Cl61–Zn73 formed"}, {"state": "the path's end", "is": "no minimum, but the point to which the atoms were dragged", "energy_eV": 1.21, "lengths_Å": {"C78–Ni23": 1.96, "Zn73–Cl66": 2.08, "Zn73–C78": 5.21, "Cl66–Ni22": 5.97, "Cl66–Ni23": 5.62}}, {"state": "the surface after the step", "is": "a minimum", "lengths_Å": {"C78–Ni23": 1.96}, "stiff_vibrations_per_cm": [1415, 1440, 2994, 3106, 3153], "bonded_neighbours_Å": {"Ni22": "Cl65 2.23, Cl57 2.28, Cl46 2.30, Cl55 2.32", "Ni23": "C78 1.96, Cl61 2.31, Cl58 2.35, Cl57 2.45, Cl48 2.48", "C78": "H80 1.09, H81 1.09, H79 1.10, Ni23 1.96"}, "bader_charges_e": {"Ni22": 0.98, "Ni23": 0.97, "C78": -0.23}, "moments_muB": {"cell": 47.32, "Ni23": 1.42}, "gap_eV": {"r²SCAN+rVV10": 0.01, "HSE06-D3(BJ)": 0.63}, "band_edges_from_the_vacuum_eV": {"HSE06-D3(BJ)": {"highest_filled": -5.45, "lowest_empty": -4.82}}, "dipole_e_Å": 0.06}, {"state": "the leaving gas", "is": "a molecule of ZnCH₃Cl", "lengths_Å": {"Zn73–Cl66": 2.08}, "stiff_vibrations_per_cm": [1450, 1451, 3037, 3123, 3124], "bonded_neighbours_Å": {"Cl66": "Zn73 2.08", "Zn73": "C74 1.90, Cl66 2.08"}, "bader_charges_e": {"Cl66": -0.6, "Zn73": 0.91}, "homo_lumo_gap_eV": {"r²SCAN+rVV10": 6.68, "HSE06-D3(BJ)": 7.2}}]}, "structures": {"about": "Positions in Å of the reacting groups and the atoms that hold them, with the vacuum along +z. The minima and saddles are r²SCAN+rVV10's. The slab is periodic in its plane, so two bonded atoms may be printed a cell apart.", "the path's start": "Ni22 6.77 3.95 13.46; Ni23 9.71 2.05 13.76; Cl46 6.86 4.03 11.16; Cl48 9.75 2.11 11.29; Cl55 6.29 6.30 13.55; Cl57 9.11 4.42 13.57; Cl58 12.12 2.39 13.56; Cl61 10.28 -0.27 13.77; Cl65 4.53 3.67 13.87; Cl66 7.33 1.71 13.76; Zn73 8.79 0.71 15.77; C74 7.81 -0.75 16.52; H75 8.45 -1.39 17.14; H76 6.98 -0.39 17.14; H77 7.39 -1.36 15.72; C78 9.91 2.37 16.03; H79 9.18 2.89 16.66; H80 10.66 1.88 16.67; H81 10.46 3.17 15.53", "the surface after the step": "Ni22 6.74 4.20 13.44; Ni23 9.83 1.95 13.73; Cl46 6.84 4.02 11.15; Cl48 9.74 2.08 11.26; Cl55 6.28 6.47 13.56; Cl57 9.02 4.26 13.57; Cl58 12.14 2.39 13.59; Cl61 10.32 -0.31 13.70; Cl65 4.62 3.73 13.94; C78 9.44 1.96 15.65; H79 8.36 1.79 15.72; H80 9.98 1.16 16.15; H81 9.70 2.94 16.06"}, "notes_on_the_results": {"doubts": ["Another proposed path, which might be lower, came to nothing in DFT. A fragment took another site first.", "In the path's end and the surface after the step the gap has closed, or nearly, so electrons have probably moved in a way that this functional and cell describe poorly.", "This path leaves the surface 0.46 eV above its lowest form, so its reaction energy, and any rise to its products, overstate what the exchange has to cost."]}, "run_times": ["search for a molecule's low forms with the learned potential OrbMol-v2, 2 runs (6 to 9 atoms): 13 s each on 8 vCPUs (AMD EPYC, Intel Xeon).", "search for the step's paths with the learned potential PET-MAD and D3(BJ) (81 atoms): 1,994 s on 16 vCPUs (Intel Xeon).", "r²SCAN+rVV10 relaxation, with the learned potential PET-MAD choosing the steps, 16 runs (72 to 81 atoms): 101 to 712 s each on 16 vCPUs (AMD EPYC, Intel Xeon).", "r²SCAN+rVV10 single point, with a search for lower electronic states, 18 runs (72 to 81 atoms): 81 to 955 s each on 16 vCPUs (AMD EPYC, AMD EPYC 9755, Intel Xeon, Intel Xeon 6975P-C).", "r²SCAN+rVV10 relaxation of a molecule in the DFT code, with the learned potential PET-MAD choosing the steps, 3 runs (6 to 9 atoms): 16 to 33 s each on 8 vCPUs (AMD EPYC, Intel Xeon).", "r²SCAN+rVV10 single point of a molecule in the DFT code, with a search for lower electronic states, 5 runs (6 to 9 atoms): 21 to 93 s each on 8 vCPUs (AMD EPYC, AMD EPYC 9755, Intel Xeon).", "r²SCAN+rVV10 search for saddles and their ends in the DFT code, with the learned potential PET-MAD choosing the steps (81 atoms): 11,203 s on 16 vCPUs (AMD EPYC).", "rev-vdW-DF2 single point of a molecule in the DFT code, with a search for lower electronic states, 4 runs (6 to 9 atoms): 28 to 80 s each on 8 vCPUs (AMD EPYC, Intel Xeon).", "RPBE single point of a molecule in the DFT code, with a search for lower electronic states, 4 runs (6 to 9 atoms): 15 to 43 s each on 8 vCPUs (AMD EPYC, Intel Xeon).", "HSE06-D3(BJ) single point of a molecule in the DFT code, with a search for lower electronic states, 4 runs (6 to 9 atoms): 21 to 96 s each on 8 vCPUs (AMD EPYC, AMD EPYC 9755, Intel Xeon).", "rev-vdW-DF2 single point, with a search for lower electronic states, 3 runs (72 to 75 atoms): 44 to 92 s each on 16 vCPUs (AMD EPYC).", "RPBE single point, with a search for lower electronic states, 3 runs (72 to 75 atoms): 29 to 158 s each on 16 vCPUs (AMD EPYC).", "HSE06-D3(BJ) single point, with a search for lower electronic states, 3 runs (72 to 75 atoms): 23 to 27 s each on one H200.", "rev-vdW-DF2 single points on 2 structures in the DFT code, with a search for lower electronic states (81 atoms): 126 s on 16 vCPUs (AMD EPYC).", "RPBE single points on 2 structures in the DFT code, with a search for lower electronic states (81 atoms): 113 s on 16 vCPUs (Intel Xeon).", "HSE06-D3(BJ) single points on 2 structures in the DFT code, with a search for lower electronic states (81 atoms): 696 s on 16 vCPUs (AMD EPYC).", "r²SCAN+rVV10 force constants by finite differences in the DFT code, 3 runs (72 to 81 atoms): 830 to 2,493 s each on 16 vCPUs (AMD EPYC, AMD EPYC 9755).", "r²SCAN+rVV10 force constants by finite differences in the DFT code, 2 runs (6 to 9 atoms): 94 to 259 s each on 8 vCPUs (AMD EPYC, AMD EPYC 9755).", "search for bound states with the learned potential PET-MAD and D3(BJ) (81 atoms): 186 s on 16 vCPUs (AMD EPYC).", "ωB97M-V single point, with a search for lower electronic states (72 atoms): 49 s on one H200.", "search for low forms with the learned potential PET-MAD and D3(BJ), 2 runs (75 atoms): 482 to 627 s each on 16 vCPUs (AMD EPYC).", "anneals by molecular dynamics, and relaxations with a learned potential, and not DFT (75 atoms): 56 s on one shared H100.", "r²SCAN+rVV10 relaxation of a molecule in the DFT code, with the learned potential OrbMol-v2 choosing the steps, 2 runs (6 to 9 atoms): 20 s each on 16 vCPUs (AMD EPYC).", "a run of the DFT code that needed more memory, 2 runs (6 to 9 atoms): 50 to 205 s each on 8 vCPUs (AMD EPYC, Intel Xeon).", "ωB97M-V single point of a molecule in the DFT code, with a search for lower electronic states (9 atoms): 18 s on one H200.", "ωB97M-V single point of a molecule in the DFT code, with a search for lower electronic states (6 atoms): 169 s on 16 vCPUs (Intel Xeon)."]}